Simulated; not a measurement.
{"formula": "Mg4Pt2Ag3", "space_group": "C2/m", "property": "optical response and colour of a metal", "method": {"name": "r²SCAN", "program": "dft", "known_error": "In our tests on 21 metals, its reflectance near 633 nm missed the measured one by 4 percentage points in the median, but by 19 to 28 in copper, TiN and AuAl₂, and in an earlier test by 38 in VN."}, "notes": ["The spectrum is that of independent particles, without local fields or spin–orbit coupling. The free electrons' damping isn't calculated, but taken as 0.1 eV. The transitions between bands are smeared by 0.1 eV, and their lifetimes, which would smooth peaks and dips, are left out.", "A reflectance is a flat surface's at normal incidence, and the colour is that of its mirror reflection in daylight. They and ε are means over polarisations. The film is free-standing and has that mean ε, and the sunlight is AM1.5G. The sphere is far smaller than the wavelength, and a value for a range is a mean over photon energy. The dip is the lowest clear local minimum from 390 to 750 nm, and its place is only rough.", "r²SCAN puts the filled d bands of Ag too high, so any transitions from them begin too low, in a true metal by some tenths of an eV.", "The lowest plasmon is taken as the first energy at which ε₁ rises through zero with an ε₂ under 2, or under 5 if that zero is sharp."], "structure": {"cell": {"a": 7.897, "b": 4.461, "c": 8.578, "beta": 91.63}, "sites": [["Mg", "4i", 0.0023, 0, 0.3204], ["Mg", "4i", 0.3338, 0, 0.1099], ["Pt", "4i", 0.3317, 0, 0.7851], ["Ag", "2a", 0, 0, 0], ["Ag", "4i", 0.3337, 0, 0.444]], "relaxed_in": "r²SCAN", "starting_structure": "a calculated one from the Alexandria database"}, "values": {"unscreened_plasma_energy_of_free_electrons_eV": 6.71, "least_unscreened_plasma_energy_over_polarisations_eV": 6.5, "polarisation_of_plasmon_and_onset": "none, as they are those of the mean ε", "lowest_plasmon_eV": null, "interband_onset_eV": null, "reflectance_percent": {"450 nm": 54, "550 nm": 69, "633 nm": 82, "650 nm": 83}, "permittivity_at_633_nm": {"ε1": -14, "ε2": 6.5}, "dip_in_reflectance": {"wavelength_nm": 410, "reflectance_percent": 50}, "interband_ε2": {"0.5 eV": 107, "0.75 eV": 64, "1 eV": 29, "1.25 eV": 16, "1.5 eV": 11, "2 eV": 5.7, "3 eV": 7.6, "5 eV": 3.3}, "plasmonic_quality_−ε1/ε2_at_633_nm": 2.2, "colour_CIELAB": {"L*": 87, "a*": 4, "b*": 14, "C*": 15}, "sunlight_absorbed_by_an_opaque_piece_percent": 21, "daylight_through_a_10_nm_film_percent": 45, "width_of_hyperbolic_range_eV": 0.0, "absorption_of_a_small_sphere_in_water_um2_per_um3": {"400 to 700 nm": 28, "700 to 1350 nm": 1.9}, "mean_interband_ε2_from_800_to_2500_nm": 41}, "ground_state": {"method": "r²SCAN", "program": "dft", "energy_above_hull_meV_per_atom": 48, "magnetic_order": "none"}, "notes_on_the_results": {"notes": ["The free electrons' plasma energy is 6.71 eV (6.9 at 4° from a, 6.7 along b and 6.5 nearly perpendicular to the ab plane). The mean ε₁ first rises through zero at 7.30 eV, but with an ε₂ of 2.6 that is too damped to count as a plasmon. With such a loss a zero counts only if its width is under a fifth of its energy, and this one's width is more than that energy. The mean ε has no plasmon up to 24 eV.", "Up to 8 eV, the mean ε₂ of the transitions between bands has a local peak of 8.1 at 3.2 eV. It is already over 1 at 0.3 eV, the lowest energy that is looked at, so no onset is given.", "The absorption of a small sphere of it in water has no strong, clear peak between 0.5 and 5 eV, but rises to 109 μm² per μm³ by 5 eV. The sphere's plasmon needs ε₁ near −3.5 and a small ε₂.", "From 7.07 eV to 7.40 eV, ε₁ is negative for one polarisation and positive for another. But to count as hyperbolic it has to be larger in size than ε₂ in both, and no such range is 0.05 eV wide. Within that stretch it comes nearest at 7.32 eV, where ε is −0.08 + 2.4i perpendicular to the ab plane and 0.08 + 2.6i along b."]}, "run_times": {"this_property": ["r²SCAN single point with independent-particle optics (9 atoms, 432 k-points, 216-point k-mesh for the optics, 125 bands, k·p interpolation between the k-points): 1.9 min on 4 vCPUs (AMD EPYC)."]}}